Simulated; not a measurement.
{"formula": "LiCa7Ge3H3", "space_group": "Pnma", "property": "point defect", "of": {"defect": "Ca vacancy", "site": ["Ca", "8d", 0.0892, 0.1101, 0.945]}, "method": {"name": "r²SCAN supercell at one k-point, searched from several starting structures in PBEsol, corrected for its size, and set against HSE06's band edges", "program": "VASP 6.6.1, with our DFT code for the band edges and the permittivity, and pydefect 0.10.1 for the correction"}, "notes": ["Only the nearest neighbours are listed, so longer bonds may be left out."], "caution": "Some of these results are doubtful; see the notes after them.", "structure": {"cell": {"a": 9.822, "b": 13.714, "c": 8.727}, "sites": [["Li", "4c", 0.135, 0.25, 0.2443], ["Ca", "4c", 0.3838, 0.25, 0.8047], ["Ca", "8d", 0.0892, 0.1101, 0.945], ["Ca", "8d", 0.1135, 0.6105, 0.6698], ["Ca", "8d", 0.1847, 0.119, 0.5457], ["Ge", "4c", 0.3929, 0.25, 0.4235], ["Ge", "8d", 0.1317, 0.5251, 0.2875], ["H", "4c", 0.0234, 0.25, 0.4597], ["H", "4c", 0.1334, 0.25, 0.748], ["H", "4c", 0.2479, 0.25, 0.0408]], "relaxed_in": "r²SCAN", "starting_structure": "a calculated one from the Materials Project"}, "values": {"host_band_gap_eV": 1.24, "stable_charges": [0, -1, -2], "further_charges_may_be_stable": true, "transition_levels": [{"charges": "0/-1", "above_valence_band_eV": null, "below_conduction_band_eV": null}, {"charges": "-1/-2", "above_valence_band_eV": 0.24, "below_conduction_band_eV": 1.0}], "formation_energy_with_fermi_level_at_valence_band_top_eV": {"0": null, "-1": 2.08, "-2": 2.32}, "formation_energy_with_fermi_level_in_mid_gap_eV": 1.08, "growth_for_these_energies": {"favours_the_defect": "most", "chemical_potentials_from_elements_at_0_K_eV": {"Ca": -0.61}, "in_equilibrium_with": ["H₂ gas at 1000 K and 1 bar", "solid Li₂CaGe from OQMD", "solid Ca₅Ge₃H from the Materials Project"]}, "opposite_growth": {"chemical_potentials_from_elements_at_0_K_eV": {"Ca": -0.03}, "in_equilibrium_with": ["solid Ca₂Ge from the Materials Project", "solid CaH₂ from the Materials Project", "solid Li₂Ca from the Materials Project"], "adds_to_formation_energy_eV": 0.58}, "unpaired_electrons": {"-1": 1, "-2": 0}}, "ground_state": {"method": "r²SCAN", "program": "our DFT code", "energy_above_hull_meV_per_atom": 0, "magnetic_order": "none"}, "notes_on_the_results": {"notes": ["Charges from +2 to −2 were calculated, in a supercell of 112 atoms whose images lie 13.1 Å apart. There, at one mean-value k-point, away from Γ, VASP relaxed 35 defect structures with PBEsol, and then, with r²SCAN, the best at each charge that the defect held. A relaxation stops, often at its first step in the second functional, once it is predicted to gain under 4 meV more in the first or 8 meV in the second, and that gain is counted. One that runs out of steps may have up to 50 meV left. The size correction (after Kumagai and Oba) uses a static permittivity of 21 to 31 by axis. Of three sites it is on the one that is lowest at a charge of −2, by 0.16 and 0.40 eV in PBEsol. Its other charges were started only there, and on another site its levels may differ. Of the four sites that Ca has, only three were calculated.", "Aligned by the mean electrostatic potential, HSE06's valence-band top lies 0.16 eV below r²SCAN's, and its conduction-band bottom 0.10 eV above r²SCAN's, whose gap is 0.99 eV with the supercell's settings. Unless it is said below, a deep level stays put while those edges move, so its depth changes by that edge's shift.", "The level (0/−1) isn't given: a further hole may well be held like the one before it, but this method can't show how deeply. It isn't known whether the defect can turn positive. At a charge of −1 the hole has a wide orbital made of the band's own states, so that hole's energy is counted from the valence-band top, and moves with it from r²SCAN to HSE06.", "At a charge of −2, one Ca atom nearby moves 1.7 Å, to lie between two empty sites, and then has 4 Ge at 3.07 to 3.53 Å and 4 Ca at 3.52 to 3.63 Å. At a charge of −1, with one unpaired electron and 44% of the atoms' spin on two Ge, one Ca atom nearby moves 1.4 Å, to lie between two empty sites, and then has 3 Ge at 3.03 to 3.25 Å and 4 Ca at 3.56 to 3.69 Å.", "At a charge of 0 it or the atoms near it can rearrange, but the best such structure that was found misses being stable by 0.27 eV where it comes nearest: one H atom nearby moves 1.8 Å, and then has 1 Ge at 1.64 Å.", "The following capture's numbers are only for information, and aren't settled, since a carrier has a wide orbital, which so small a cell confines. At a charge of −1 the defect can capture an electron from the conduction-band bottom, which frees 1.00 eV. The atoms then move, by 2.3 amu^½ Å in mass-weighted distance, and give 0.14 eV to phonons, so the emission peaks at 0.86 eV. Of that relaxation, 0.05 eV is the correction for the cell's size, mostly for the ions' polarisation beyond it. The motion and its forces are only those within the cell. By the forces that set off that motion, the phonons' mean energy is 38 meV, and so the Huang–Rhys factor is 3.8. That makes the band 0.17 eV wide at half its height in the cold, and 0.22 eV at 300 K. The two states' parabolas cross 1.3 eV up, which is the classical barrier to capture without light. Any error in HSE06's gap passes into these energies.", "At a charge of 0 or above, the vacancy's holes can bond the anions around it in many ways. So further starting structures brought those anions together, or moved one towards the empty site. The most promising new structures, if any, were also relaxed in r²SCAN, and count where it finds them clearly lower. A still lower one isn't ruled out. Not every starting structure settled in the search for a distortion that traps a hole at a charge of −2, so a lower state at a charge of −1 may have been missed.", "These further numbers aren't settled. By r²SCAN's own states, at +2, +1, 0, −1 and −2, (0/−1) lies 0.21 eV inside the valence band. A carrier in a wide orbital is counted from its band edge there, and moves with it from r²SCAN to HSE06. The energy of so spread a hole depends on the cell. At its one k-point, the perfect crystal's highest filled level lies 0.02 eV below the valence-band top.", "These numbers aren't settled, and are only for information. With the Fermi level at the valence-band top, the formation energy came out at 2.53 eV at a charge of +2 and 2.01 eV or less at 0. A bound isn't a run's energy, but that of the next charge with a weakly bound carrier added.", "With the Fermi level at the valence-band top, the formation energy is 2.52 eV at a charge of +1. By these runs that charge is never stable, and in a larger cell the defect may not keep it.", "H₂ is taken as no richer than at 1000 K and 1 bar, and all else is at 0 K. With the Fermi level less than 0.08 eV below the conduction-band bottom its energy is below zero, so it would form until it had pushed the Fermi level back.", "The remaining notes are on the crystal's structure and ground state.", "At its size, the gap in r²SCAN is typically 20 to 40% too narrow, by our tests, and can be under half the real one."], "on_the_method": {"known_error": "This sort of defect wasn't checked systematically, but donors' levels deeper than 0.1 eV were 0.4 eV from measured ones on average, and anion vacancies' 0.6 eV; formation energies were 0.5 eV off for Schottky and Frenkel pairs, nearly all in halides, and a like calculation of neutral oxygen vacancies was 0.8 eV off."}}, "run_times": {"this_property": ["Our DFT code, r²SCAN single point (56 atoms, 8 k-points): 48 s on 4 vCPUs (Intel Xeon).", "Our DFT code, HSE06 single point with band energies (56 atoms, 4 k-points, bands at 1 k-point): 3.8 min on 32 vCPUs (Intel Xeon).", "Our DFT code, r²SCAN single point with band energies (56 atoms, 24 k-points, bands at 4 k-points): 18 s on 16 vCPUs (AMD EPYC).", "Our DFT code, r²SCAN DFPT Γ-point phonons, permittivity and Born charges with their ground state (56 atoms, 24 k-points, further k-points of its own for the field's response): 9.5 min on 16 vCPUs (AMD EPYC).", "pydefect, finite-size charge corrections, 31 runs: 2 to 5 s each on 4 vCPUs, summing to 70 s.", "Its runs, timed or not, include those on the perfect crystal, and any on an element, but not those behind its hull of competing phases."]}}